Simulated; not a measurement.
{"formula": "Ba3La4O9", "space_group": "R3", "property": "surface energy and band edges", "of": {"face": "(0 2 -2 7)", "terminations": ["O, with O at 0.19 Å and Ba2LaO2 at 0.44 Å beneath it as cut", "O, with O at 0.38 Å and BaLaO2 at 0.60 Å beneath it as cut"]}, "method": {"name": "r²SCAN on a slab", "program": "dft"}, "notes": ["Those differ slightly, which adds to the error of any difference between the runs, and can by itself fail a check.", "The cut breaks 8.5 Ba–O (2.60 to 3.22 Å) and 7.1 La–O (2.32 to 2.72 Å) bonds per nm², for the two new faces together.", "The slab's two sides differ, so its energy and stress are their means, and any pair of numbers is in the order of the terminations.", "The slab is bare and stoichiometric. A learned potential (PET-OMat) chose its cut.", "The remaining notes are on the crystal's structure and ground state.", "The gap in r²SCAN is typically 20 to 30% too narrow, by our tests."], "caution": "Some of these results are doubtful; see the notes after them.", "structure": {"cell": {"a": 6.364, "c": 27.08}, "sites": [["Ba", "3a", 0, 0, 0], ["Ba", "3a", 0, 0, 0.1722], ["Ba", "3a", 0, 0, 0.5729], ["La", "3a", 0, 0, 0.305], ["La", "3a", 0, 0, 0.4324], ["La", "3a", 0, 0, 0.7401], ["La", "3a", 0, 0, 0.8691], ["O", "9b", 0.0183, 0.6154, 0.0333], ["O", "9b", 0.0732, 0.3376, 0.92], ["O", "9b", 0.0776, 0.7357, 0.4791]], "relaxed_in": "r²SCAN", "starting_structure": "a calculated one from the Alexandria database", "slab": {"atoms": 128, "thickness_A": 18.0, "surface_cell": {"a": 6.36, "b": 22.39, "gamma": 81.8}}}, "values": {"mean_surface_energy_J_per_m2": null, "ionisation_energy_eV": null, "electron_affinity_eV": null}, "ground_state": {"method": "r²SCAN", "program": "dft", "energy_above_hull_meV_per_atom": 55, "magnetic_order": "none"}, "notes_on_the_results": {"notes": ["As cut, the slab has an electric field inside, from a polar cut or from charge that passes between its sides, and it wasn't relaxed. Another termination of this face needn't have one. Such a field tilts a slab's levels, and makes its energy depend on its thickness. So its figures are unreliable, and none is given as a value."], "on_the_method": {"known_error": "None applies, since it gives no value."}}, "run_times": {"this_property": ["The learned potential PET-OMat, first guess at the structure, which DFT may not use (16 atoms): 8 s on 4 vCPUs (Intel Xeon).", "The learned potential PET-OMat, screening and relaxations of candidate slabs, 6 runs (at most 128 atoms): from 1.7 min (1 face) to 11 min (15 faces) on 16 vCPUs (AMD EPYC), summing to 26 min.", "r²SCAN single point, 2 runs (48 atoms, cell with vacuum): 77 s (16 k-points) and 3.3 min (81 k-points) on 16 vCPUs (AMD EPYC).", "r²SCAN single point, 4 runs (16 atoms): from 25 s (48 k-points) to 35 s (60 k-points) on 4 vCPUs (AMD EPYC), summing to 1.9 min.", "r²SCAN single point, 20 runs: from 20 s (32 atoms, 30 k-points) to 8.6 min (96 atoms, 30 k-points, cell with vacuum) on 16 vCPUs (AMD EPYC), summing to 54 min.", "r²SCAN single point, 3 runs (cell with vacuum): from 7.2 min (128 atoms, 27 k-points) to 8.7 min (160 atoms, 25 k-points) on 32 vCPUs (AMD EPYC), summing to 24 min.", "r²SCAN single point (16 atoms, 648 k-points): 53 s on 16 vCPUs (AMD EPYC).", "r²SCAN single point, 3 runs: from 12 s (16 atoms, 44 k-points) to 70 s (32 atoms, 28 k-points) on 4 vCPUs, summing to 1.9 min.", "r²SCAN single point with band energies (16 atoms, 25 k-points, bands at 1 k-point): 10 s on 4 vCPUs (AMD EPYC).", "HSE06 single point with band energies (16 atoms, 25 k-points, bands at 2 k-points): 17 s on 16 vCPUs (AMD EPYC).", "Together these used 36 vCPU-hours.", "These runs were for 11 cuts of its faces together."]}}